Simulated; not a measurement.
{"formula": "Y2Cl3", "space_group": "C2/m", "property": "lattice thermal conductivity", "of": {"temperature_K": 300}, "method": {"name": "the phonons' Boltzmann equation with three-phonon, four-phonon and isotope scattering, and wave-like tunnelling between branches, on forces from r²SCAN+rVV10", "program": "The DFT code, phono3py 4.13 and FourPhonon 1.3, with our own scripts for the force constants", "known_error": "In our test of r²SCAN near 300 K on 44 crystals that are bonded in three dimensions, it lay typically 13% above single crystals' measured values and 50% above polycrystals', and one in ten was off by a factor of 2."}, "notes": ["The conductivity is a mean over directions, for the perfect lattice as it is at 0 K, whether or not that survives to this temperature.", "The force constants were fitted to the forces in 142 randomly displaced supercells, with Born charges found by perturbation theory with r²SCAN.", "The strongest bonds set the cubic forces' share, which says little of a loosely held atom.", "The carriers' medians are weighted by the heat that each mode carries, and that of the free path needn't be the product of the other two. These medians follow whichever modes still carry the heat, so more scattering can raise them.", "The carriers' speed along a direction is only its part that way, and the figures that name no direction are of the mean.", "Branches are counted from the lowest at each wavevector.", "The phonons' mesh has 1,050 wavevectors, and a listed mode's share of the heat is that of all its equivalent wavevectors together. The modes nearest Γ also stand for the longer waves that the mesh misses, so their shares, and those of the lowest frequencies, depend on the mesh.", "Tunnelling between branches is in the conductivity, and is left out of the shares of the heat and of the medians.", "An element's sites are numbered in the order in which the structure lists them.", "Wavevectors q are in the reciprocal axes of the conventional cell."], "caution": "The crystal's structure or ground state is in some doubt; see the notes after the results.", "structure": {"cell": {"a": 15.031, "b": 3.829, "c": 10.038, "beta": 117.7}, "sites": [["Y", "4i", 0.0894, 0, 0.4481], ["Y", "4i", 0.3629, 0, 0.2067], ["Cl", "4i", 0.1581, 0, 0.0111], ["Cl", "4i", 0.2701, 0, 0.3824], ["Cl", "4i", 0.4508, 0, 0.7684]], "relaxed_in": "r²SCAN+rVV10", "starting_structure": "a calculated one from the Materials Project"}, "values": {"conductivity_W_per_m_K": 4.1, "conductivity_by_axis_W_per_m_K": {"a": 2.3, "b": 6.3, "c": 2.6}, "principal_conductivities_W_per_m_K": [1.8, 4.2, 6.3], "isotopically_pure_conductivity_W_per_m_K": 4.1, "conductivity_in_100_nm_grains_W_per_m_K": 2.9, "conductivity_by_axis_within_one_100_nm_grain_W_per_m_K": {"a": 1.5, "b": 4.6, "c": 1.8}, "frequency_below_which_heat_is_carried_in_100_nm_grains_cm-1": {"50%": 75, "90%": 133}, "percent_of_heat_by_the_lowest_three_branches_in_100_nm_grains": 56, "lattice_thermal_diffusivity_mm2_per_s": 2.7, "isochoric_heat_capacity_MJ_per_m3_K": 1.53, "heat_carriers": {"median_free_path_nm": 23, "median_speed_km_per_s": 2.2, "median_lifetime_ps": 10, "percent_of_heat_capacity_that_carries_half_the_heat": 2.1}, "heat_carriers_along_the_best_direction": {"median_speed_km_per_s": 1.9, "median_lifetime_ps": 9.1, "percent_of_heat_capacity_that_carries_half_the_heat": 1.9}, "heat_carriers_along_the_worst_direction": {"median_speed_km_per_s": 1.5, "median_lifetime_ps": 15, "percent_of_heat_capacity_that_carries_half_the_heat": 0.48}, "frequency_below_which_heat_is_carried_cm-1": {"50%": 57, "90%": 125}, "percent_of_heat_by_frequency_cm-1": {"0 to 20": 9, "20 to 40": 25, "40 to 60": 17, "60 to 80": 14, "80 to 100": 13, "100 to 120": 9, "120 to 140": 7, "140 to 160": 1, "over 160": 5}, "percent_of_heat_by_branch": {"1": 16, "2": 24, "3": 27, "4": 6, "5": 4, "6": 4, "7 to 30": 19}, "modes_that_carry_the_most_heat": [{"branch": 3, "at": "q = (0, 0, 1/7)", "equivalent_wavevectors": 2, "frequency_cm-1": 25, "speed_km_per_s": 4.8, "lifetime_ps": 82, "percent_of_heat": 2.5}, {"branch": 3, "at": "q = (0, 1/15, 0)", "equivalent_wavevectors": 2, "frequency_cm-1": 27, "speed_km_per_s": 4.5, "lifetime_ps": 59, "percent_of_heat": 2.1}, {"branch": 3, "at": "q = (1/5, 1/15, 0)", "equivalent_wavevectors": 4, "frequency_cm-1": 35, "speed_km_per_s": 4.5, "lifetime_ps": 29, "percent_of_heat": 1.5}, {"branch": 3, "at": "q = (1/5, 1/15, −1/7)", "equivalent_wavevectors": 4, "frequency_cm-1": 32, "speed_km_per_s": 4.2, "lifetime_ps": 34, "percent_of_heat": 1.5}, {"branch": 2, "at": "q = (0, 1/15, 1/7)", "equivalent_wavevectors": 4, "frequency_cm-1": 22, "speed_km_per_s": 2.8, "lifetime_ps": 73, "percent_of_heat": 1.4}, {"branch": 1, "at": "q = (1/5, 0, −1/7)", "equivalent_wavevectors": 2, "frequency_cm-1": 12, "speed_km_per_s": 2.3, "lifetime_ps": 170, "percent_of_heat": 1.2}, {"branch": 3, "at": "q = (0, 1/15, 1/7)", "equivalent_wavevectors": 4, "frequency_cm-1": 35, "speed_km_per_s": 4.3, "lifetime_ps": 23, "percent_of_heat": 1.1}, {"branch": 3, "at": "q = (1/5, 0, 0)", "equivalent_wavevectors": 2, "frequency_cm-1": 22, "speed_km_per_s": 4.5, "lifetime_ps": 40, "percent_of_heat": 1.1}], "heat_capacity_weighted_anharmonic_linewidth_percent_of_frequency": 1.1, "cubic_forces_at_classical_thermal_displacements_percent_of_harmonic": 20, "four_phonon_percent_of_heat_carrying_phonons_scattering": 6, "tunnelling_percent_of_conductivity": 3}, "ground_state": {"method": "r²SCAN+rVV10", "program": "dft", "energy_above_hull_meV_per_atom": 0, "magnetic_order": "none"}, "notes_on_the_results": {"notes": ["The direction of the lowest principal value lies 27° from a.", "The conductivity would be 7% higher without four-phonon scattering, and 2% lower in the relaxation-time approximation.", "Our own correction for the longest sound waves, which phono3py's mesh samples poorly, gives 9% of the conductivity.", "The grains' walls are taken to scatter every phonon. The conductivity in grains includes 0.13 W/(m K) of tunnelling, which was calculated again with the walls' scattering added to the modes' widths. The values by axis within one grain include tunnelling.", "Tunnelling isn't calculated again for the mean values without four-phonon scattering and with one isotope of each element, but is held at 0.13 W/(m K).", "By the fitted force constants, the lowest optical mode at Γ is 88 cm⁻¹, moving the atoms mostly along b, with 66% of its kinetic energy on Y (54% on Y1 and 13% on Y2) and 34% on Cl (22% on Cl3); and the lowest mode of the waves that double the cell, at q = (0, 0, 1/2), is 31 cm⁻¹, moving the atoms mostly along b, with 64% of its kinetic energy on Y (39% on Y1 and 25% on Y2) and 36% on Cl (18% on Cl2 and 14% on Cl3). Under 40 cm⁻¹ the fit can be off by tens of cm⁻¹, and can hide a weak instability. A mode can be low because its atoms are heavy, so these shares needn't show which atom is held most loosely.", "A separate calculation of its harmonic spectrum, by frozen waves, found no imaginary mode at its own wavevectors.", "The remaining notes are on the crystal's structure and ground state.", "At its size, the gap in r²SCAN+rVV10 is typically 20 to 40% too narrow, by our tests, and can be under half the real one."]}, "run_times": {"this_property": ["Drawing of randomly displaced supercells: 2 s on 4 vCPUs (AMD EPYC).", "r²SCAN+rVV10 single point, 146 runs: from 7 s (30 atoms, 10 k-points) to 30 s (50 atoms, 18 k-points) on 16 vCPUs, summing to 33 min.", "r²SCAN DFPT permittivity and Born charges with their ground state (10 atoms, 96 k-points, further k-points of its own for the field's response): 16 s on 16 vCPUs (AMD EPYC).", "phono3py and FourPhonon, phonon Boltzmann transport with three-phonon scattering and randomly sampled four-phonon processes, after a fit of force constants to given forces (10 atoms, 1,050 three-phonon q-points): 7.4 min on 16 vCPUs (AMD EPYC).", "Together these used 11 vCPU-hours."]}}